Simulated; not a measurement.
{"material": "WSe₂ on antimonene", "family": "stacked monolayers of unlike semiconductors", "design": {"first": "antimonene", "second": "WSe2"}, "what": "The band offsets of one monolayer on another. The barrier for an electron is the second sheet's conduction edge less the first's, and for a hole the first's valence edge less the second's. Where a sheet's two faces are of different elements, the one named last faces the other sheet. A polar sheet's free structure may be given either way up. No sheet's stability was tested. Structures are Cartesian, in Å.", "method": "Each free sheet is relaxed in r²SCAN+rVV10 within its structure type, after a rough relaxation in PBEsol. Its band edges against the vacuum are HSE06's, with r²SCAN's shift by spin–orbit coupling. A slightly strained common cell, relaxed in r²SCAN+rVV10, adds the dipole that joining makes. It stands for a twisted or incommensurate stack, on which the spacing and binding depend. The sheets' mixing of states and screening of each other are left out, as are excitons, and an alloy is one ordered cell. All is in VASP, without spin polarisation.", "check_against_measurements": {"summary": "No barrier for electrons was scored against a measurement in this family. Five between dichalcogenides of Mo, W or Pt were missed by 0.07 eV on average (Baranowski 2017, Li 2021, Catanzaro 2023, Zhao 2024, Zhang 2025). The one that was found for another sheet, from MoS₂ into BN, is converted from two measurements for holes that disagree (Xing 2020, Huberich 2026), and the calculation is 1.3 eV under their mean. The barrier for holes failed its check, mostly through doubtful measurements that it missed by up to 2.8 eV, as from WSe₂ into SnS₂ (Zribi 2019). It was 0.4 to 0.5 eV too small into BN from three dichalcogenides (Ulstrup 2019, Sushko 2020, Magorrian 2022), and 0.4 too large from MoSe₂ into PbI₂ (Xiao 2020). From WS₂ into GaS it is 0.97 eV, against 0.58 for stoichiometric GaS and 0.92 for a sulphur-poor film (Lu 2021). The least change below is a guess from those misses. No binding energy was checked.", "properties": {"barrier for electrons": {"bar": "unchecked", "least_change_taken_as_resolved": "0.6 eV"}}, "failed": {"barrier for holes": "an error in a change of 1.12 eV, against a bar of 0.35 and 1.07 for predicting no change, mostly through three doubtful measurements among nine"}}, "caution": "Some of these results are doubtful; see the notes after them.", "first": {"name": "antimonene", "formula": "Sb", "structure_type": "a buckled honeycomb", "edges_against_the_facing_vacuum_eV": {"r2SCAN": {"valence": -5.048, "conduction": -3.543}, "HSE06": {"valence": -5.178, "conduction": -3.441}, "HSE06_with_spin_orbit_shift": {"valence": -4.907, "conduction": -3.442}}, "edges_in_this_cell's_zone": ["Γ", "0.59 Å⁻¹ from Γ"], "gap_eV": 1.466, "least_direct_gap_eV": 1.919, "vacuum_rise_from_far_to_facing_side_eV": -0.0, "before_relaxing": {"symbols": ["Sb", "Sb"], "cell": [[4.292, 0.0, 0.0], [-2.146, 3.716981, 0.0], [0.0, 0.0, 15.506512]], "positions": [[0.0, 0.0, 7.0], [0.0, 2.477987, 8.506512]]}, "relaxed": {"symbols": ["Sb", "Sb"], "cell": [[4.071427, 0.0, 0.0], [-2.035714, 3.525959, 0.0], [0.0, 0.0, 15.631252]], "positions": [[0.0, 0.0, 7.0], [0.0, 2.35064, 8.631252]]}}, "second": {"name": "WSe2", "formula": "WSe2", "structure_type": "trigonal prisms, like MoS₂", "edges_against_the_facing_vacuum_eV": {"r2SCAN": {"valence": -5.308, "conduction": -3.622}, "HSE06": {"valence": -5.493, "conduction": -3.472}, "HSE06_with_spin_orbit_shift": {"valence": -5.248, "conduction": -3.527}}, "edges_in_this_cell's_zone": ["K", "K"], "gap_eV": 1.72, "least_direct_gap_eV": 1.72, "vacuum_rise_from_far_to_facing_side_eV": -0.0, "before_relaxing": {"symbols": ["Se", "W", "Se"], "cell": [[3.3667, 0.0, 0.0], [-1.68335, 2.915648, 0.0], [0.0, 0.0, 17.362545]], "positions": [[-0.0, 1.943765, 7.0], [0.0, 0.0, 8.681272], [-0.0, 1.943765, 10.362545]]}, "relaxed": {"symbols": ["Se", "W", "Se"], "cell": [[3.304491, 0.0, 0.0], [-1.652245, 2.861773, 0.0], [0.0, 0.0, 17.333978]], "positions": [[-0.0, 1.907849, 7.0], [-0.0, 0.0, 8.666989], [-0.0, 1.907849, 10.333978]]}}, "alignment": "type II, with electrons in WSe₂ and holes in antimonene, 1.38 eV apart", "barriers_from_first_into_second_eV": {"electron": -0.09, "hole": 0.345}, "stack": {"principal_strains": [[-0.0122, -0.0122], [0.0127, 0.0127]], "spacing_A": 3.703, "rigid_binding_meV_per_A2": 13.74, "rise_of_second_sheet_by_the_dipole_eV": -0.004, "before_relaxing": {"symbols": ["Sb", "Sb", "Sb", "Sb", "Sb", "Sb", "Sb", "Sb", "Sb", "Sb", "Sb", "Sb", "Sb", "Sb", "Sb", "Sb", "Sb", "Sb", "Se", "W", "Se", "Se", "W", "Se", "Se", "W", "Se", "Se", "W", "Se", "Se", "W", "Se", "Se", "W", "Se", "Se", "W", "Se", "Se", "W", "Se", "Se", "W", "Se", "Se", "W", "Se", "Se", "W", "Se", "Se", "W", "Se", "Se", "W", "Se"], "cell": [[12.065328, 0.0, 0.0], [-6.032664, 10.448879, 0.0], [0.0, 0.0, 22.82623]], "positions": [[0.0, 0.0, 7.0], [0.0, 2.321974, 8.631252], [-2.010888, 3.48296, 7.0], [-2.010888, 5.804934, 8.631252], [-4.021776, 6.965919, 7.0], [-4.021776, 9.287893, 8.631252], [4.021776, 0.0, 7.0], [4.021776, 2.321974, 8.631252], [2.010888, 3.48296, 7.0], [2.010888, 5.804934, 8.631252], [-0.0, 6.965919, 7.0], [0.0, 9.287893, 8.631252], [8.043552, 0.0, 7.0], [8.043552, 2.321974, 8.631252], [6.032664, 3.48296, 7.0], [6.032664, 5.804934, 8.631252], [4.021776, 6.965919, 7.0], [4.021776, 9.287893, 8.631252], [6.806715, 5.528399, 15.82623], [7.270766, 7.403839, 14.159241], [6.806715, 5.528399, 12.492252], [7.734817, 2.313359, 15.82623], [8.198868, 4.1888, 14.159241], [7.734817, 2.313359, 12.492252], [2.630255, 9.547199, 15.82623], [9.12697, 0.97376, 14.159241], [2.630255, 9.547199, 12.492252], [3.558358, 6.332159, 15.82623], [4.022408, 8.207599, 14.159241], [3.558358, 6.332159, 12.492252], [4.48646, 3.117119, 15.82623], [4.950511, 4.99256, 14.159241], [4.48646, 3.117119, 12.492252], [-0.618102, 10.350959, 15.82623], [5.878613, 1.77752, 14.159241], [-0.618102, 10.350959, 12.492252], [0.31, 7.135919, 15.82623], [0.774051, 9.011359, 14.159241], [0.31, 7.135919, 12.492252], [1.238102, 3.920879, 15.82623], [1.702153, 5.79632, 14.159241], [1.238102, 3.920879, 12.492252], [2.166204, 0.70584, 15.82623], [2.630255, 2.58128, 14.159241], [2.166204, 0.70584, 12.492252], [-2.938357, 7.939679, 15.82623], [-2.474306, 9.815119, 14.159241], [-2.938357, 7.939679, 12.492252], [-2.010255, 4.724639, 15.82623], [-1.546204, 6.60008, 14.159241], [-2.010255, 4.724639, 12.492252], [10.983175, 1.509599, 15.82623], [-0.618102, 3.38504, 14.159241], [10.983175, 1.509599, 12.492252], [5.878613, 8.743439, 15.82623], [0.31, 0.17, 14.159241], [5.878613, 8.743439, 12.492252]]}, "relaxed": {"symbols": ["Sb", "Sb", "Sb", "Sb", "Sb", "Sb", "Sb", "Sb", "Sb", "Sb", "Sb", "Sb", "Sb", "Sb", "Sb", "Sb", "Sb", "Sb", "Se", "W", "Se", "Se", "W", "Se", "Se", "W", "Se", "Se", "W", "Se", "Se", "W", "Se", "Se", "W", "Se", "Se", "W", "Se", "Se", "W", "Se", "Se", "W", "Se", "Se", "W", "Se", "Se", "W", "Se", "Se", "W", "Se", "Se", "W", "Se"], "cell": [[12.065328, 0.0, 0.0], [-6.032664, 10.448879, 0.0], [0.0, 0.0, 22.662298]], "positions": [[0.000146, 0.000334, 7.002443], [0.001861, 2.323402, 8.652225], [-2.009591, 3.484373, 7.001696], [-2.0101, 5.808125, 8.651038], [8.043078, 6.966304, 7.002229], [-4.022408, 9.287971, 8.653145], [4.022273, -0.001433, 7.002238], [4.019923, 2.319166, 8.649668], [2.010774, 3.483701, 7.00149], [2.009599, 5.805039, 8.653996], [0.000728, 6.965702, 7.0], [0.001654, 9.284999, 8.651975], [8.044181, -0.001263, 7.00156], [8.045664, 2.321808, 8.645797], [6.031756, 3.482758, 7.001209], [6.029043, 5.806264, 8.64904], [4.020066, 6.965928, 7.001166], [4.022937, 9.28739, 8.652505], [6.806689, 5.528798, 15.661805], [7.271219, 7.404418, 14.008221], [6.809151, 5.527699, 12.359327], [7.734931, 2.312983, 15.662298], [8.199458, 4.188437, 14.010832], [7.732702, 2.312533, 12.363276], [2.630155, 9.546632, 15.660476], [9.126455, 0.973387, 14.009221], [2.627404, 9.548374, 12.35311], [3.558047, 6.332476, 15.66021], [4.022585, 8.208191, 14.006415], [3.560005, 6.333087, 12.351005], [4.4865, 3.117207, 15.661277], [4.951429, 4.993423, 14.009201], [4.488505, 3.120098, 12.35797], [-0.61885, 10.350402, 15.661068], [5.877923, 1.777784, 14.01106], [-0.619529, 10.35346, 12.354987], [0.310126, 7.136008, 15.659822], [0.772676, 9.01161, 14.006482], [0.309309, 7.135244, 12.348976], [1.23872, 3.9209, 15.660402], [1.702534, 5.796299, 14.005599], [1.238748, 3.921054, 12.350697], [2.166128, 0.705886, 15.659877], [2.630734, 2.581969, 14.007091], [2.166515, 0.706906, 12.351282], [-2.938496, 7.939685, 15.660527], [-2.474684, 9.814886, 14.006867], [-2.93763, 7.938053, 12.352104], [-2.009851, 4.724824, 15.661194], [-1.546093, 6.599207, 14.006853], [-2.009124, 4.721465, 12.356346], [10.983232, 1.509608, 15.660694], [-0.617608, 3.384088, 14.007759], [10.981209, 1.508518, 12.35433], [5.878354, 8.743921, 15.660639], [0.30944, 0.1697, 14.006252], [5.878664, 8.742901, 12.351695]]}}, "notes_on_the_results": {"warnings": ["One barrier is too near zero for this method to settle the type of alignment."]}, "run_times": ["r²SCAN+rVV10 relaxation of a free sheet in VASP, on 8×8 k-points (2 atoms): 122 s on 16 vCPUs (AMD EPYC).", "r²SCAN and HSE06 bands of a free sheet in VASP, on 12×12 k-points (2 atoms): 105 s on 16 vCPUs (AMD EPYC).", "r²SCAN bands of a free sheet with spin–orbit coupling in VASP, on 24×24 k-points (2 atoms): 168 s on 16 vCPUs (AMD EPYC).", "r²SCAN+rVV10 relaxation of a free sheet in VASP, on 10×10 k-points (3 atoms): 314 s on 16 vCPUs (Intel Xeon).", "r²SCAN and HSE06 bands of a free sheet in VASP, on 18×18 k-points (3 atoms): 209 s on 16 vCPUs (Intel Xeon).", "r²SCAN bands of a free sheet with spin–orbit coupling in VASP, on 36×36 k-points (3 atoms): 575 s on 16 vCPUs (AMD EPYC).", "r²SCAN+rVV10 search for the stack's spacing in VASP, on 2×2 k-points (57 atoms): 1,382 s on 60 vCPUs (Intel Xeon).", "r²SCAN+rVV10 relaxation of the stack in VASP, on 2×2 k-points (57 atoms): 633 s on 60 vCPUs (Intel Xeon).", "r²SCAN+rVV10 energy and dipole of the stack in VASP, on 2×2 k-points (57 atoms): 370 s on 60 vCPUs (Intel Xeon).", "r²SCAN+rVV10 energy and dipole of the stack's lower sheet in VASP, on 2×2 k-points (18 atoms): 89 s on 60 vCPUs (AMD EPYC).", "r²SCAN+rVV10 energy and dipole of the stack's upper sheet in VASP, on 2×2 k-points (39 atoms): 327 s on 60 vCPUs (Intel Xeon)."]}